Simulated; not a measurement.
{"formula": "Rb3BiPu2Se6", "space_group": "C2/m", "property": "refractive index and optical absorption", "method": {"name": "r²SCAN+rVV10 by independent particles, moved to HSE06's gap, without excitons, local fields, phonons or spin–orbit coupling", "program": "dft", "known_error": "We have no test on magnets, and in our tests on 54 other crystals with direct gaps over 1.2 eV, it missed the refractive index measured below the gap by 3% on average."}, "notes": ["Spin–orbit coupling, which is left out, splits a partly filled f shell, and may change the gap and this spectrum markedly.", "The onsets share the error of HSE06's gap. We have no test on such magnets, and in our tests on four magnetic dioxides of actinides HSE06 missed the measured gap by 0.3 eV on average.", "The remaining notes are on the crystal's structure and ground state.", "A partly filled 5f shell has several states in r²SCAN, and a calculation can end in one that is up to 0.1 eV per atom above the lowest, with another gap and another ranking of the magnetic orders.", "r²SCAN puts the filled 5f levels of plutonium too high and the empty ones too low, so the real gap may be much wider than r²SCAN's.", "r²SCAN+rVV10 can choose the wrong magnetic order, or give one to a crystal that really has none."], "caution": "Some of these results are doubtful; see the notes after them.", "structure": {"cell": {"a": 7.481, "b": 12.956, "c": 8.243, "beta": 107.53}, "sites": [["Rb", "2a", 0, 0, 0], ["Rb", "4g", 0, 0.3349, 0], ["Bi", "2d", 0, 0.5, 0.5], ["Pu", "4h", 0, 0.1668, 0.5], ["Se", "4i", 0.2312, 0, 0.701], ["Se", "8j", 0.2351, 0.3325, 0.7015]], "relaxed_in": "r²SCAN+rVV10", "starting_structure": "a calculated one from the Alexandria database"}, "values": {"refractive_index_at_long_wavelengths": 2.29, "electronic_permittivity": 5.26, "refractive_index_at_589_nm": 2.41, "refractive_index_at_589_nm_by_polarisation": {"perpendicular to the ab plane": 2.26, "along a": 2.46, "along b": 2.49}, "birefringence_at_long_wavelengths": 0.181, "birefringence_at_589_nm": 0.239, "abbe_number": null, "onset_of_direct_absorption_at_1_per_μm_eV": 2.82, "onset_above_band_gap_eV": 0.14, "onset_of_direct_absorption_at_10_per_μm_eV": 4.11, "direct_absorption_at_589_nm_per_μm": 0, "efficiency_of_an_ideal_solar_cell_0.5_μm_thick_by_direct_absorption_percent": 6.2}, "ground_state": {"method": "r²SCAN+rVV10", "program": "dft", "energy_above_hull_meV_per_atom": 0, "magnetic_order": "antiferromagnetic"}, "notes_on_the_results": {"notes": ["Every transition is moved up by 1.78 eV, which makes the least direct gap 2.67 eV, as in HSE06. That is also its band gap.", "The transition across r²SCAN+rVV10's least direct gap is forbidden or nearly so: its Kane energy 2|p|²/m is under 0.01 eV. The first transition at that point whose mean Kane energy is 1 eV or more lies 1.73 eV higher.", "Some polarisation reaches 1 per μm at 2.77 eV, and at 3.96 eV all of them do, a spread of 1.19 eV. The first polarisation lies along b and the last at 42° from a, 90° apart. In between, the strongest absorption falls back to 0.61 per μm, at 3.37 eV.", "Up to 10 eV, the mean ε₂, smoothed by 0.1 eV, has peaks of 0.50 at 3.1 eV, 4.0 at 4.5 eV, 13 at 5.8 eV and 5.3 at 9.3 eV.", "The mean index rises by 0.1028 from 656 to 486 nm, for an Abbe number of 13.7, which doesn't count, since the crystal absorbs at or near those wavelengths.", "Sunlight (AM1.5G) offers 4.3 mA/cm² above the band gap of 2.67 eV, of which a film 500 nm thick on a mirror, with no reflection at its front, absorbs 2.8. With only the radiative loss of a perfect absorber with that gap, a film's efficiency would be 6.2%. That is as uncertain as the absorption near the edge.", "The shift exceeds the gap that it corrects, so the strength of the absorption near the edge is uncertain. Where that absorption is strong, the index is uncertain too, even at long wavelengths. In a magnet one shift for all transitions is crude, and those within an ion's own shell, which colour many such crystals, are missing. Its magnetic order, with its orbitals, has less symmetry than the given structure, and so adds to any difference between polarisations. Domains, or warmth, would average that part out. With Bi and Pu, spin–orbit coupling could lower the edge by anything from almost nothing to about 1.2 eV, and no value from this spectrum is corrected for that. If p, d or f levels of Bi and Pu form a band edge, spin–orbit coupling mixes them, which can brighten a weak or forbidden transition, though not one that parity forbids, and can shrink the spread between polarisations. r²SCAN+rVV10 misplaces the f levels of Pu, so the transitions from or to them are unreliable.", "The remaining notes are on the crystal's structure and ground state.", "The ground state's moments on plutonium are the spins alone, without the orbital moments that spin–orbit coupling brings. The real moments on plutonium, and their order, may be quite different, or they may vanish.", "In its magnetic order, a distortion shifts atoms by up to 0.02 Å, which is averaged out in the structure that is given."]}, "run_times": {"this_property": ["HSE06 single point with band energies, 2 runs (48 atoms, 4 k-points, bands at 2 k-points, spin-polarised): 3.8 to 6.6 h each on 32 vCPUs (Intel Xeon).", "PBEsol+U single point, 2 runs (48 atoms, 3 k-points, spin-polarised): 32 s to 1.7 min each on 16 vCPUs (Intel Xeon).", "PBEsol+U search for the lowest filling of the orbitals (48 atoms, 3 k-points, spin-polarised, light settings): 4.9 min on 16 vCPUs (Intel Xeon).", "r²SCAN+rVV10 single point with independent-particle optics (48 atoms, 36 k-points, 358 empty bands, k·p interpolation between the k-points, spin-polarised): 3.8 h on 32 vCPUs (Intel Xeon).", "r²SCAN+rVV10 single point with independent-particle optics (48 atoms, 36 k-points, 1 k-point for the optics, 172 empty bands, spin-polarised): 36 min on 16 vCPUs (Intel Xeon).", "Together these used 469 vCPU-hours."]}}